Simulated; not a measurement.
{"formula": "Y2CdSe4", "space_group": "Fd-3m", "property": "electric field gradients and quadrupole couplings", "method": {"name": "r²SCAN+rVV10", "program": "dft", "known_error": "In our tests on 74 crystals, 83 quadrupole couplings of various elements lay typically 10% from the measured ones, and within 25% four times in five, though small ones can be far off."}, "notes": ["The gradients are for atoms at rest. Vzz is the tensor's principal value of largest size."], "caution": "The crystal's structure or ground state is in some doubt; see the notes after the results.", "values": {"sites": {"Y": {"Vzz_1e21_V_per_m2": 0.43, "asymmetry": 0.0}, "Cd": {"Vzz_1e21_V_per_m2": 0.0}, "Se": {"Vzz_1e21_V_per_m2": 12.8, "asymmetry": 0.0, "Vzz_axis": "along ⟨111⟩ (towards a neighbouring Cd)"}}}, "structure": {"origin_choice": 2, "cell": {"a": 11.681}, "sites": [["Y", "16c", 0, 0, 0], ["Cd", "8b", 0.375, 0.375, 0.375], ["Se", "32e", 0.2439, 0.2439, 0.2439]], "relaxed_in": "r²SCAN+rVV10", "starting_structure": "a calculated one from the Materials Project"}, "ground_state": {"method": "r²SCAN+rVV10", "program": "dft", "energy_above_hull_meV_per_atom": 3, "magnetic_order": "none"}, "notes_on_the_results": {"notes": ["Among the atoms of Se, Vzz lies along 4 different directions.", "By Löwdin's projections, Se's p orbital along the axis of Vzz holds 1.59 electrons, and the two across it 1.65 each on average. These counts move charge from anions to cations, so they compare only between sites with like neighbours, and to about 0.03 electron. In our tests an imbalance of under 0.2 electron followed the gradient poorly.", "The remaining notes are on the crystal's structure and ground state.", "At its size, the gap in r²SCAN+rVV10 is typically 20 to 40% too narrow, by our tests, and can be under half the real one."]}, "run_times": {"this_property": ["r²SCAN+rVV10 single point with electric field gradients (14 atoms, 5×5×5 k-mesh): 27 s on 4 vCPUs (AMD EPYC).", "r²SCAN+rVV10 single point (14 atoms, 5×5×5 k-mesh): 23 s on 4 vCPUs (AMD EPYC).", "Together these used 3.3 vCPU-minutes."]}}